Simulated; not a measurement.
{"formula": "CsNa2PuI6", "space_group": "R3", "property": "effective masses", "method": {"name": "r²SCAN+rVV10 without spin–orbit coupling or phonons, as the bare bands' conductivity masses, averaged over each edge's carriers at 300 K", "program": "The DFT code and BoltzTraP2 26.3.1"}, "notes": ["A carrier's mass is the harmonic mean over directions.", "The distance to the next band is the least at one k-point, among the states within 0.1 eV of the edge.", "The masses are averaged over magnetic domains.", "A density-of-states mass is that of one band with both spins which would hold as many carriers.", "The moments are held in their order, which a real crystal may have lost at 300 K. Another order, even of nearly the same energy, can halve or double a heavy mass.", "Values are capped at 50 mₑ. A heavier mass is only rough, and the interpolation's noise can make it far too light.", "In reality an actinide's 5f bands are much changed by spin–orbit coupling and by correlation, which are left out, so the figures for any edge that is made of them are only a rough guide.", "Coordinates of k are in the reciprocal axes of the conventional cell.", "The remaining notes are on the crystal's structure and ground state.", "A partly filled 5f shell has several states in r²SCAN, and a calculation can end in one that is up to 0.1 eV per atom above the lowest, with another gap and another ranking of the magnetic orders.", "r²SCAN puts the filled 5f levels of plutonium too high and the empty ones too low, so the real gap may be much wider than r²SCAN's, as it was by 1.5 to 2 eV in our tests of three dioxides.", "With spin–orbit coupling a gap in r²SCAN+rVV10 is usually too narrow, so it needn't be nearer the real one than the gap without.", "r²SCAN+rVV10 can choose the wrong magnetic order, or give one to a crystal that really has none."], "caution": "Some of these results are doubtful; see the notes after them.", "values": {"electron_mass_mₑ": "over 50", "electron_masses_by_direction_mₑ": {"in the ab plane": 44, "along c": "over 50"}, "electron_density_of_states_mass_mₑ": 12, "effective_density_of_conduction_states_at_300_K_per_cm3": 1e+21, "conduction_bottom_at": "zone-boundary point k = (0, 0.5, 1)", "distance_to_the_next_conduction_band_of_its_spin_eV": 0.02, "distance_to_the_conduction_bottom_of_the_other_spin_eV": 1.72, "hole_mass_mₑ": "over 50", "hole_masses_by_direction_mₑ": {"in the ab plane": "over 50", "along c": "over 50"}, "hole_density_of_states_mass_mₑ": 18, "effective_density_of_valence_states_at_300_K_per_cm3": 2e+21, "valence_top_at": "zone-boundary point k = (0.5, 0, 0.5)", "distance_to_the_next_valence_band_of_its_spin_eV": 0.13, "distance_to_the_valence_top_of_the_other_spin_eV": 0.8}, "structure": {"cell": {"a": 8.154, "c": 22.4}, "sites": [["Cs", "3a", 0, 0, 0], ["Na", "3a", 0, 0, 0.2043], ["Na", "3a", 0, 0, 0.7257], ["Pu", "3a", 0, 0, 0.537], ["I", "9b", -0.0001, 0.3262, 0.4633], ["I", "9b", 0.1077, 0.769, 0.2934]], "relaxed_in": "r²SCAN+rVV10", "starting_structure": "a calculated one from the Alexandria database"}, "ground_state": {"method": "r²SCAN+rVV10", "program": "dft", "energy_above_hull_meV_per_atom": 45, "magnetic_order": "ferromagnetic", "kind_of_order_is_decided_in_this_method": false}, "notes_on_the_results": {"notes": ["Electrons, whose edge lies at the zone-boundary point k = (0, 0.5, 1): 44.3 mₑ in the ab plane and 74 along c, with a harmonic mean of 51. Their density-of-states mass, that of one band with both spins which would hold as many carriers as all their valleys do, is 11.6 mₑ. At the edge's own wavevector, the next band of its spin lies 0.09 eV higher. Among the states within 0.1 eV of the edge, that vertical distance falls to about 0.02 eV. The other spin's edge lies about 1.72 eV higher.", "The valence band comes within 0.02 eV of its top at the zone-boundary point k = (0, 0.5, 1) too.", "Holes, whose edge lies at the zone-boundary point k = (0.5, 0, 0.5): 1700 mₑ in the ab plane and 4800 along c, with a harmonic mean of 2200. Their band comes within 0.02 eV of that edge at the zone-boundary point k = (0, 0.5, 1), where the gap counts as direct. Their density-of-states mass, that of one band with both spins which would hold as many carriers as all their valleys do, is 18.4 mₑ. At the edge's own wavevector, the next band of its spin lies 0.21 eV lower. Among the states within 0.1 eV of the edge, that vertical distance falls to about 0.13 eV. The other spin's edge lies about 0.80 eV lower.", "HSE06 puts the valence top at Γ, so the holes' masses may differ from these.", "The gap of these bands, 1.02 eV, is well under HSE06's, 2.83, so their edges may be other states than the real ones, or have other shapes.", "The remaining notes are on the crystal's structure and ground state.", "The ground state's moments on plutonium are the spins alone, without the orbital moments that spin–orbit coupling brings. The real moments on plutonium, and their order, may be quite different, or they may vanish.", "The magnetic order is undecided, since the lowest states are too close to rank with confidence.", "A distortion to a lower symmetry strains the crystal by up to 0.3% and shifts atoms by up to 0.03 Å, which is averaged out in the structure that is given."], "on_the_method": {"known_error": "We have no test on magnets or on bands as narrow as its electrons' and holes', whose masses depend strongly on the functional, and whose real carriers often hop as small polarons."}}, "run_times": {"this_property": ["r²SCAN+rVV10 single point with band energies, 4 runs (10 atoms, 120 k-points, spin-polarised): from 8.7 min (bands at 63 k-points) to 12 min (bands at 320 k-points) on 16 vCPUs, summing to 41 min.", "BoltzTraP2, band interpolation and Boltzmann transport (10 atoms, 6 bands, 63 irreducible k-points): 4 s on 4 vCPUs (Intel Xeon).", "Together these used 11 vCPU-hours."]}}